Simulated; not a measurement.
{"formula": "Cr4O3F9", "space_group": "P1", "property": "effective masses", "method": {"name": "r²SCAN+U without spin–orbit coupling or phonons, as the bare bands' conductivity masses, averaged over each edge's carriers at 300 K", "program": "The DFT code and BoltzTraP2 26.3.1"}, "notes": ["A carrier's mass is the harmonic mean over directions.", "The distance to the next band is the least at one k-point, among the states within 0.1 eV of the edge.", "A density-of-states mass is that of one band with both spins which would hold as many carriers.", "The moments are held in their order, which a real crystal may have lost at 300 K. Another order, even of nearly the same energy, can halve or double a heavy mass.", "Values are capped at 50 mₑ. A heavier mass is only rough, and the interpolation's noise can make it far too light.", "These masses can depend strongly on the U, and with the same U two codes differed by a quarter in one of our tests. Real carriers in such a crystal may hop as small polarons, which are left out.", "Coordinates of k are in the reciprocal axes of the conventional cell.", "The remaining notes are on the crystal's structure and ground state.", "In our tests on five chlorides and bromides, the gap in r²SCAN with a U was up to 1.5 eV too narrow. We have tested no fluoride, whose gap may be several eV too narrow.", "r²SCAN+U can choose the wrong magnetic order, or give one to a crystal that really has none."], "caution": "Some of these results are doubtful; see the notes after them.", "values": {"electron_mass_mₑ": 8.7, "electron_masses_by_direction_mₑ": {"at 29° from [01−1]": 3.7, "at 4° from a": 17, "at 13° from [011]": "over 50"}, "electron_density_of_states_mass_mₑ": 5.4, "effective_density_of_conduction_states_at_300_K_per_cm3": 3.2e+20, "conduction_bottom_at": "Γ", "distance_to_the_next_conduction_band_of_its_spin_eV": 0.32, "distance_to_the_conduction_bottom_of_the_other_spin_eV": 1.53, "hole_mass_mₑ": 7.4, "hole_masses_by_direction_mₑ": {"at 27° from [01−1]": 3.0, "at 29° from the normal to the bc plane": 24, "at 7° from [111]": 34}, "hole_density_of_states_mass_mₑ": 7.6, "effective_density_of_valence_states_at_300_K_per_cm3": 5.2e+20, "valence_top_at": "zone-boundary point k = (0, 0.5, 0)", "distance_to_the_next_valence_band_of_its_spin_eV": 0.06, "distance_to_the_valence_top_of_the_other_spin_eV": 1.86}, "structure": {"cell": {"a": 4.86, "b": 5.187, "c": 8.553, "alpha": 73.17, "beta": 89.48, "gamma": 62.45}, "sites": [["Cr", "1a", 0, 0, 0], ["Cr", "1a", 0.2131, 0.509, 0.7342], ["Cr", "1a", 0.5196, 0.9968, 0.4984], ["Cr", "1a", 0.7719, 0.519, 0.2398], ["O", "1a", 0.0933, 0.2598, 0.8213], ["O", "1a", 0.9428, 0.7658, 0.1816], ["O", "1a", 0.9575, 0.7583, 0.565], ["F", "1a", 0.0191, 0.2515, 0.1231], ["F", "1a", 0.0733, 0.2557, 0.4341], ["F", "1a", 0.4466, 0.7455, 0.6878], ["F", "1a", 0.4489, 0.7519, 0.0546], ["F", "1a", 0.5005, 0.2601, 0.6214], ["F", "1a", 0.5115, 0.7518, 0.3715], ["F", "1a", 0.5718, 0.2722, 0.9274], ["F", "1a", 0.5745, 0.2591, 0.3079], ["F", "1a", 0.9927, 0.7615, 0.8672]], "relaxed_in": "r²SCAN+U (U = 1 eV on Cr)", "starting_structure": "a calculated one from the Alexandria database"}, "ground_state": {"method": "r²SCAN+U", "program": "dft", "energy_above_hull_meV_per_atom": 86, "magnetic_order": "ferromagnetic", "kind_of_order_is_decided_in_this_method": false}, "notes_on_the_results": {"notes": ["Electrons, whose edge lies at Γ: 3.67 mₑ at 29° from [01−1], 16.6 at 4° from a and 82 at 13° from [011], with a harmonic mean of 8.70. Their density-of-states mass, that of one band with both spins which would hold as many carriers as all their valleys do, is 5.40 mₑ. At the edge's own wavevector, the next band of its spin lies 0.46 eV higher. Among the states within 0.1 eV of the edge, that vertical distance falls to about 0.32 eV. The other spin's edge lies about 1.53 eV higher.", "HSE06 puts the valence top at zone-boundary point k = (0.5, 0.5, 0.5), so the holes' masses may differ from these.", "The gap of these bands, 0.54 eV, is well under HSE06's, 1.85, but HSE06 can overstate the gaps of such compounds, so either may be the nearer.", "The real crystal may be a metal, without these band edges.", "The remaining notes are on the crystal's structure and ground state.", "The magnetic order is undecided, since the lowest states are too close to rank with confidence."], "on_the_method": {"known_error": "We have no test on magnets or on bands as narrow as its electrons' and holes', whose masses depend strongly on the functional and the U, and whose real carriers often hop as small polarons."}}, "run_times": {"this_property": ["r²SCAN+U single point with band energies, 4 runs (16 atoms, 224 k-points, spin-polarised): from 46 s (bands at 162 k-points) to 78 s (bands at 320 k-points) on 16 vCPUs (AMD EPYC), summing to 4.5 min.", "BoltzTraP2, band interpolation and Boltzmann transport (16 atoms, 4 bands, 435 irreducible k-points): 6 s on 4 vCPUs (AMD EPYC).", "Together these used 72 vCPU-minutes."]}}